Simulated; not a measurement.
{"formula": "SrBi2Nb2O9", "space_group": "Cmc2_1", "property": "piezoelectric response", "method": {"name": "r²SCAN, from the Berry phases and stresses of strained cells, the Born charges and the vibrations at Γ, at 0 K", "program": "dft", "known_error": "In our tests of r²SCAN on three crystals like wurtzite, d₃₃ was 2 to 20% from the measured one, and a soft crystal's coefficients, or those whose electrons' and atoms' parts largely cancel, can be much further off."}, "notes": ["The coefficients are the independent ones of one domain, in Voigt's notation, with x along a and y in the plane of a and b. e is for a held strain, and d for a free crystal.", "The values leave out spin–orbit coupling."], "values": {"largest_longitudinal_e_C_per_m2": 6.09, "largest_longitudinal_d_pC_per_N": 56.4, "largest_shear_d_pC_per_N": 115, "size_of_hydrostatic_d_pC_per_N": 39.0, "largest_longitudinal_g_mV_m_per_N": 69.7, "largest_thickness_coupling_k2_percent": 37.9, "largest_shear_thickness_coupling_k2_percent": 53.8, "largest_clamped_film_e31f_C_per_m2": 3.67, "largest_harvesting_figure_GPa": 16.9, "e_C_per_m2": {"e15": 1.6, "e24": 4.74, "e31": 1.04, "e32": 2.87, "e33": 4.82}, "d_pC_per_N": {"d15": 26.5, "d24": 115, "d31": -4.5, "d32": 13.1, "d33": 30.4}, "elastic_constants_GPa": {"C11": 119, "C12": 50.6, "C13": 29.8, "C22": 189, "C23": 20.5, "C33": 154, "C44": 41.3, "C55": 60.3, "C66": 57.8}}, "structure": {"cell": {"a": 24.981, "b": 5.573, "c": 5.591}, "sites": [["Sr", "4a", 0, 0.25, 0], ["Bi", "8b", 0.1998, 0.2188, 0.078], ["Nb", "8b", 0.0835, 0.2504, 0.4966], ["O", "4a", 0, 0.297, 0.4636], ["O", "8b", 0.0675, 0.0188, 0.7378], ["O", "8b", 0.0847, 0.4754, 0.1987], ["O", "8b", 0.1567, 0.1833, 0.4613], ["O", "8b", 0.2501, 0.479, 0.2829]], "relaxed_in": "r²SCAN", "starting_structure": "a calculated one from the Materials Project"}, "ground_state": {"method": "r²SCAN", "program": "dft", "energy_above_hull_meV_per_atom": 0, "magnetic_order": "none"}, "notes_on_the_results": {"notes": ["The longitudinal e is largest in size along (x, y, z) = (0.00, 0.67, 0.74), at +6.09 C/m². Of that, −0.13 comes from the electrons with the atoms held, and +6.22 from the atoms' shifts.", "A plate's most nearly longitudinal thickness vibration has a coupling k² of up to 37.9%, with the plate's normal along (x, y, z) = (0.00, 0.65, 0.76). Along it, the static permittivity with the cell held is 50.5, and the stiffness against stretching is 135 GPa. A shear thickness vibration's k² is up to 53.8%, with the normal along b. Its motion is along (x, y, z) = (0.00, 0.00, 1.00), with an e of 4.74 C/m² in size and a stiffness at zero field of 41.3 GPa. The static permittivity along that normal is 52.8.", "In a film that its substrate holds in the plane, the transverse coefficient e₃₁,f, which is the charge on its faces for a stretch in the plane, is up to 3.67 C/m² in size, with the film's normal along (x, y, z) = (0.00, 0.87, 0.49). With that normal, e₃₁,f is −3.67 C/m² for a stretch along (x, y, z) = (0.00, −0.49, 0.87), against −0.89 for one across that. Of the −3.67, +0.16 comes from the electrons with the atoms held, and −3.83 from the atoms' shifts, to which the vibration at 207 cm⁻¹ (74% O and 18% Nb, by kinetic energy) gives −2.17. The harvesting figure e₃₁,f²/ε is up to 16.9 GPa, with the normal along (x, y, z) = (0.00, 0.85, 0.52), where e₃₁,f is 3.66 C/m² in size and the film's relative permittivity is 89.5.", "In size, the largest longitudinal d is 56.4 pC/N, along (x, y, z) = (0.00, 0.75, 0.66). The largest voltage coefficient g of a plate with electrodes on its faces, which is d over the free crystal's permittivity, both along its normal, is 69.7 mV m/N, along (x, y, z) = (0.00, 0.65, 0.76). The largest shear coefficient of any cut is 115 pC/N in size, with the field along b, and the shear in a plane that contains the field. The hydrostatic coefficient, which is the polarisation that an equal pressure on all sides gives, is 39.0 pC/N in size. For a field along the polar axis, in whichever sense gives the larger result, the least of the three principal strain coefficients is −4.5 pC/N.", "The remaining notes are on the crystal's structure and ground state.", "Without spin–orbit coupling, a wide gap in r²SCAN of an oxide of Bi is typically within about 10% of the measured edge of absorption."]}, "run_times": {"this_property": ["r²SCAN DFPT Γ-point phonons, permittivity and Born charges with their ground state (28 atoms, 48 k-points, further k-points of its own for the field's response): 3.0 min on 16 vCPUs (AMD EPYC).", "r²SCAN single point with Berry-phase polarisation, 7 runs (28 atoms, 5×5×5 k-mesh): 78 s to 1.9 min each on 16 vCPUs (AMD EPYC), summing to 11 min.", "Together these used 3.8 vCPU-hours."]}}